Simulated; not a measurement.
{"formula": "LaMg3Ru", "space_group": "P2_1/m", "property": "relaxed structure and formation energy", "method": {"name": "r²SCAN", "program": "dft", "known_error": "On alloys and other crystals with few anions or none in our tests, it missed measured formation enthalpies by 0.05 eV per atom and volumes by 1.5% on average. Its competing phases and elements may have used any of our builds. Put on one zero, their energies agreed within 0.13 meV per atom in nine of ten, but about one magnetic run in fifty ended in another state."}, "notes": ["The hull is built from a list of measured and predicted phases of these elements, in the same method. Most of those were relaxed by a learned potential and then loosely by DFT, which in a few left the potential's cell as it was.", "In our tests the cohesive energies of 22 transition metals missed by 0.4 eV per atom on average, and a compound carries its elements' errors in proportion.", "The states at the Fermi level are averaged over about 0.1 eV.", "A label such as Mg1 counts that element's sites, in the structure's order.", "The formation energy is relative to double hcp La, hcp Mg and hcp Ru.", "Our list of phases has no other structure of this formula, so none was compared."], "values": {"formation_energy_eV_per_atom": -0.145, "energy_above_hull_meV_per_atom": 34, "cohesive_energy_eV_per_atom": 3.22, "band_gap_eV": 0.0, "states_at_fermi_level_per_eV_per_atom": 0.57, "unenhanced_sommerfeld_coefficient_mJ_per_K2_per_mol_of_atoms": 1.34, "density_g_per_cm3": 4.45, "volume_Å3_per_atom": 23.35, "magnetic_order": "none", "dimensions_of_bonding": 3, "is_polar": false, "nearest_neighbours_Å": {"La–Ru": 2.39, "Mg–Ru": 2.77}, "neighbours": {"La": "4 Ru (1 at 2.39, 1 at 3.24 and 2 at 3.31 Å), 7 Mg at 3.33 to 3.59 Å and 2 La at 3.50 Å", "Mg1": "1 Ru at 2.84 Å, 8 Mg (2 at 3.05, 4 at 3.30 and 2 at 3.49 Å) and 1 La at 3.59 Å", "Mg2": "2 Ru at 2.77 and 2.83 Å, 6 Mg at 3.05 to 3.30 Å and 3 La (1 at 3.33, 1 at 3.52 and 1 at 3.54 Å)", "Ru": "4 La (1 at 2.39, 1 at 3.24 and 2 at 3.31 Å) and 5 Mg (2 at 2.77, 2 at 2.83 and 1 at 2.84 Å)"}, "shortest_distances_of_other_pairs_Å": {"Ru–Ru": 3.67}, "lowest_mixture_of_other_formulas": [{"formula": "LaMg4Ru", "space_group": "Pmma", "share_of_atoms": 0.6, "formation_energy_eV_per_atom": -0.157, "structure_is_from": "Alexandria"}, {"formula": "LaMg2Ru", "space_group": "Pnma", "share_of_atoms": 0.4, "formation_energy_eV_per_atom": -0.213, "structure_is_by_analogy": true}], "energy_above_that_mixture_meV_per_atom": 34}, "structure": {"cell": {"a": 5.393, "b": 6.133, "c": 7.292, "beta": 104.48}, "sites": [["La", "2e", 0.0722, 0.25, 0.4101], ["Mg", "2e", 0.025, 0.25, 0.8925], ["Mg", "4f", 0.4816, 0.5015, 0.2069], ["Ru", "2e", 0.6924, 0.25, 0.5234]], "relaxed_in": "r²SCAN", "before_relaxation": {"source": "a calculated one from the Alexandria database", "space_group": "P2_1/m", "cell": {"a": 5.435, "b": 6.112, "c": 7.34, "beta": 105.73}, "sites": [["La", "2e", 0.0861, 0.25, 0.4105], ["Mg", "2e", 0.028, 0.25, 0.888], ["Mg", "4f", 0.4846, 0.5012, 0.2058], ["Ru", "2e", 0.6863, 0.25, 0.5269]]}}, "notes_on_the_results": {"notes": ["DFT reaches this structure both by itself and after a learned potential has taken the relaxation's first steps. No distortion of lower symmetry was looked for, except any that an order of spins or orbitals brings, so the crystal may be unstable against one.", "No lower state came from starting with parallel or opposed spins."]}, "run_times": {"relaxation_and_ground_state": ["The learned potential PET-MAD, first guess at the structure, which DFT may not use (10 atoms): 11 s on 4 vCPUs (Intel Xeon).", "r²SCAN single point, 5 runs (10 atoms): from 13 s (150 k-points, light settings) to 24 s (40 k-points, spin-polarised) on 4 vCPUs (AMD EPYC), summing to 84 s.", "r²SCAN single point, 9 runs: from 7 s (10 atoms, 150 k-points, spin-polarised, light settings) to 15 s (20 atoms, 72 k-points, spin-polarised, light settings) on 16 vCPUs (AMD EPYC), summing to 1.7 min.", "r²SCAN relaxation, 2 runs (10 atoms): 9 s (60 k-points, 6 steps) and 17 s (168 k-points, 8 steps) on 16 vCPUs (AMD EPYC).", "r²SCAN single point with band energies (10 atoms, 200 k-points, bands at 292 k-points): 16 s on 16 vCPUs (AMD EPYC).", "Together these used 45 vCPU-minutes."]}}